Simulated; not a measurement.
{"formula": "HoPd2Sn", "space_group": "Fm-3m", "property": "surface energy and work function", "of": {"face": "(1 1 1)", "terminations": ["Ho, with Pd at 0.97 Å beneath it as cut", "Pd, with Sn at 0.97 Å beneath it as cut"]}, "method": {"name": "r²SCAN on a slab", "program": "our DFT code", "known_error": "In our r²SCAN tests, work functions were 0.2 eV too low on average and up to 0.7 (37 faces of 16 crystals), and five elements' mean surface energies within 21% of measurement; compounds' are untested."}, "notes": ["The surface stress is rough: in our test on one face of a metal, it went from 0.8 to 1.9 N/m with the mesh and the thickness.", "The cut breaks 20.5 Ho–Pd (2.91 Å), 15.4 Ho–Sn (3.36 Å), 15.4 Pd–Pd (3.36 Å) and 10.2 Pd–Sn (2.91 Å) bonds per nm², for the two new faces together.", "The slab's two sides differ, so its energy and stress are their means, and any pair of numbers is in the order of the terminations.", "The slab is bare and stoichiometric. A learned potential (PET-OMat) chose its cut and starting positions, from which r²SCAN relaxed it, with its middle held. A reconstruction may have been missed, and no other thickness was tried.", "The values leave out spin–orbit coupling.", "The remaining notes are on the crystal's structure and ground state.", "A real form can lie above another if it is made at high pressure or temperature. DFT can also misrank two forms, as r²SCAN puts rutile above anatase, and hcp Co above bcc.", "Ho is calculated as trivalent, with its 4f electrons held in the core, so their moment and levels are left out. Its PAW file is pslibrary's, regenerated with an added f projector that was set by agreement with VASP.", "The ground state's values with spin–orbit coupling are our DFT code's without it, plus the changes that VASP finds in r²SCAN, since our DFT code can't add it with our PAW files that hold 4f electrons in the core."], "structure": {"cell": {"a": 6.716}, "sites": [["Ho", "4a", 0, 0, 0], ["Pd", "8c", 0.25, 0.25, 0.25], ["Sn", "4b", 0.5, 0.5, 0.5]], "relaxed_in": "r²SCAN", "starting_structure": "a measured one from the Crystallography Open Database", "slab": {"atoms": 16, "thickness_A": 15.5, "surface_cell": {"a": 4.75, "b": 4.75, "gamma": 120.0}}}, "values": {"mean_surface_energy_J_per_m2": 1.35, "work_function_eV": [2.64, 4.42], "mean_tensile_surface_stress_averaged_over_directions_N_per_m": 2.7, "outer_atoms_move_out_from_slab_middle_A": [{"Ho": -0.09}, {"Pd": -0.3}]}, "ground_state": {"method": "r²SCAN", "program": "our DFT code", "energy_above_hull_meV_per_atom": 9, "magnetic_order_without_4f_moments": "none"}, "notes_on_the_results": {"notes": ["Another cut of this face gives 1.29 J/m².", "Another cut of this face gives 1.37 J/m².", "The remaining notes are on the crystal's structure and ground state.", "The crystal lies 9 meV per atom above another structure of this formula, one from Alexandria in space group P6_3/mmc."]}, "run_times": {"this_property": ["The learned potential PET-OMat, first guess at the structure, which DFT may not use (4 atoms): 11 s on 4 vCPUs (AMD EPYC).", "The learned potential PET-OMat, screening and relaxations of candidate slabs, 3 runs (at most 112 atoms): from 35 s (1 face) to 99 s (8 faces) on 16 vCPUs (AMD EPYC), summing to 3.0 min.", "Our DFT code, r²SCAN relaxation in a fixed cell, 6 runs (cell with vacuum): from 11 s (16 atoms, 64 k-points, 5 steps) to 65 s (32 atoms, 40 k-points, 5 steps) on 16 vCPUs (AMD EPYC), summing to 3.8 min.", "Our DFT code, r²SCAN single point, 7 runs: from 26 s (16 atoms, 144 k-points, cell with vacuum) to 62 s (32 atoms, 84 k-points, cell with vacuum) on 16 vCPUs (AMD EPYC), summing to 4.7 min.", "Our DFT code, r²SCAN single point, 3 runs (4 atoms): from 38 s (2,448 k-points) to 81 s (3,024 k-points) on 4 vCPUs (AMD EPYC), summing to 2.8 min.", "Together these used 3.3 vCPU-hours.", "These runs were for 6 cuts of its faces together."]}}